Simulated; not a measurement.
{"formula": "Pd3Pt", "space_group": "I4/mmm", "property": "plasma frequency and Fermi velocity", "method": {"name": "r²SCAN", "program": "The DFT code and BoltzTraP2 26.3.1", "known_error": "In our tests on 28 metals, its plasma frequencies missed the measured ones by 13% in the median and were mostly too high, most of all in the magnets Fe and FeSn, at 1.7 and 2.6 times the measured."}, "notes": ["BoltzTraP2 interpolated the bands from 16913 irreducible k-points. The sums over the Fermi surface are at 300 K, without spin–orbit coupling. The plasma frequency is Drude's, unscreened. All electrons are taken to have one mean free path λ, which isn't calculated. Correlations that make electrons heavier are left out.", "These are the figures of the magnetic order that is given, and can change much with that order.", "The remaining notes are on the crystal's structure and ground state.", "The magnetic orders were compared without spin–orbit coupling, which is strong on Pt, and can change which is lowest."], "caution": "The crystal's structure or ground state is in some doubt; see the notes after the results.", "values": {"plasma_frequency_eV": 6.27, "rms_fermi_velocity_1e5_m_per_s": 4.42, "resistivity_times_mean_free_path_1e-16_ohm_m2": 6.85, "lowest_plasma_frequency_eV": 5.83, "highest_plasma_frequency_eV": 6.49, "resistivity_times_mean_free_path_along_best_axis_1e-16_ohm_m2": 6.4, "resistivity_times_mean_free_path_along_worst_axis_1e-16_ohm_m2": 7.97, "spin_polarisation_of_current_percent": -10}, "structure": {"cell": {"a": 3.916, "c": 7.842}, "sites": [["Pd", "2a", 0, 0, 0], ["Pd", "4d", 0, 0.5, 0.25], ["Pt", "2b", 0, 0, 0.5]], "relaxed_in": "r²SCAN", "starting_structure": "a calculated one from the Alexandria database"}, "ground_state": {"method": "r²SCAN", "program": "dft", "energy_above_hull_meV_per_atom": 4, "magnetic_order": "ferromagnetic"}, "notes_on_the_results": {"notes": ["The plasma frequency is 6.49 eV in the ab plane and 5.83 along c, with a root mean square of 6.27.", "The resistivity times λ is 6.40 × 10⁻¹⁶ Ω m² in the ab plane and 7.97 along c, with a harmonic mean of 6.85.", "The mean plasma frequency is 4.20 eV for the majority spin and 4.66 eV for the minority spin, which add in squares. In these sums the two spins have 0.22 and 0.94 states per eV and atom, with root-mean-square velocities of 6.76 and 3.65 × 10⁵ m/s. With one relaxation time, the current's spin polarisation is 10%, in favour of the minority spin.", "The remaining notes are on the crystal's structure and ground state.", "DFT often gives a metal weak moments that the real one lacks, so this one's may not be real."]}, "run_times": {"this_property": ["r²SCAN single point with band energies (4 atoms, 3,456 k-points, bands at 114 k-points, spin-polarised): 52 s on 4 vCPUs (Intel Xeon).", "r²SCAN single point with band energies, 38 runs (4 atoms, 3,456 k-points, spin-polarised): from 10 s (bands at 788 k-points) to 33 s (bands at 680 k-points) on 16 vCPUs (Intel Xeon), summing to 11 min.", "BoltzTraP2, band interpolation and Boltzmann transport, 4 runs (4 atoms): from 23 s (14 bands, 114 irreducible k-points) to 53 s (15 bands, 2,041 irreducible k-points) on 4 vCPUs (AMD EPYC), summing to 2.2 min.", "BoltzTraP2, band interpolation and Boltzmann transport, 2 runs (4 atoms, 15 bands): 2.6 min (5,517 irreducible k-points) and 29 min (16,913 irreducible k-points) on 32 vCPUs.", "Together these used 20 vCPU-hours."]}}